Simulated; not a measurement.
{"material": "AuGa on ZnO(10-10)", "family": "contacts to zinc oxide and gallium oxide", "design": {"semiconductor": "ZnO", "face": "(10-10)", "contact": "AuGa"}, "name": "AuGa on ZnO(10-10)", "semiconductor": "ZnO", "semiconductor_face": "(10-10)", "contact": "AuGa", "contact_structure": "relaxed from COD 9008926", "contact_space_group": "Pnma", "spin": "none, so any magnetic order is left out", "terminating_element": null, "segregated_element": null, "method": "Periodic cells of alternating semiconductor and contact, each with two interfaces and its own orientation of the contact, which takes the strain. The learned potential PET-MAD chose each cell's endings and arrangement. Our DFT code then relaxed all but the semiconductor's middle in r²SCAN (PAW, 480 eV). A barrier joins r²SCAN's Fermi level to the bulk's HSE06 band edges through the electrostatic potential in that middle, with spin–orbit coupling in the valence edge. It and the interface energy are means of the cell's two interfaces. The interface energy is against the bulk semiconductor and the strained contact, whose strain energy is the learned potential's, at the chemical potentials given, which are in the middle of any range that is left free, and against the pure element for any added atoms. That with no reservoir has each cell at the potentials that favour it least, of those that the two crystals allow. A relaxation has settled once its forces are under 0.12 eV/Å and the next step promises under 0.03 eV, or once they are under 0.35 eV/Å and two steps have gained under 0.03 eV.", "check_against_measurements": {"summary": "This method failed its comparison with measurements on such contacts. Against published electron barriers of 28 contacts on ZnO and β-Ga₂O₃, it was 0.57 eV off (root mean square), and 0.28 eV too low on average. The difference between two contacts was 0.75 eV off, which is worse than the 0.25 eV of predicting none, as it makes barriers vary with the metal far more than measured ones do. Compounds and interface energies are unchecked. That comparison came before the search was made to favour stoichiometric faces, and a rerun of most of its cases was still worse than predicting none. The calculated gaps of ZnO and β-Ga₂O₃ are only 2.50 and 4.19 eV, against a measured 3.35 (as quoted in Allen's thesis, University of Canterbury, 2008) and 4.88 (as quoted by Mock et al., Physical Review B 96, 245205, 2017), so hole barriers are probably too low. So these values are this method's, and aren't known to be a real contact's.", "properties": {}}, "notes": ["every interface is clean and at 0 K; the search lets the outer 3 to 4 Å of each crystal mix, which for a reactive metal can take up most or all of the contact, as that may be only 11 Å thick", "the search is short and can miss the lowest arrangement, and the barriers have no image lowering or band bending", "the k-mesh is shifted to leave out the zone's centre, so states at a band's very edge aren't sampled; a negative barrier means that the Fermi level lies in the band, and its size is rough", "VASP supplied the band edges' small steps from the k-mesh to the true extrema, and the spin–orbit shift", "in choosing the cells, any more or less O than a stoichiometric face has was priced at whichever end of the semiconductor's range of chemical potentials favours it least"], "caution": "Some of these results are doubtful; see the notes after them.", "electron_barrier_eV": -0.08, "hole_barrier_eV": 2.58, "hse06_band_gap_eV": 2.5, "interface_energy_J_per_m2": 0.77, "interface_energy_with_no_reservoir_J_per_m2": 0.82, "values_are": "means over the cells", "cells_without_a_result": 0, "barrier_standard_error_eV": 0.14, "barrier_standard_error_is": "from the 0.27 eV by which such a contact's cells usually scatter", "chemical_potentials_against_the_elements_eV": {"Zn": -1.64, "O": -1.64, "Au": -0.22, "Ga": -0.22}, "cells": [{"contact_face": "(100)", "contact_strains_percent": [2.0, -3.4], "area_angstrom2": 67.7, "formula": "Au30Ga33O64Zn64", "electron_barrier_eV": -0.04, "hole_barrier_eV": 2.54, "interface_energy_J_per_m2": 0.74, "rough_electron_barriers_at_the_semiconductors_upper_and_lower_faces_from_the_field_in_its_middle_eV": [-0.09, 0.02], "k_mesh": [4, 4, 1], "largest_force_eV_per_angstrom": 0.057, "relaxation_settled": true, "thickest_mixed_layer_angstrom": 0.0, "contact_atoms": 63, "contact_atoms_over_3.6_angstrom_from_the_semiconductors": 45, "structure_from_the_learned_potential": {"lattice_angstrom": [[6.478, 0.0, 0.0], [0.0, 10.451, 0.0], [-0.104, -0.772, 39.335]], "species": ["Ga", "Ga", "Ga", "Au", "Au", "Au", "Au", "Au", "Au", "Ga", "Ga", "Ga", "Ga", "Zn", "Zn", "Zn", "O", "O", "O", "O", "Zn", "O", "O", "O", "Zn", "Zn", "Zn", "O", "Zn", "Zn", "Zn", "Zn", "O", "O", "O", "O", "Zn", "O", "O", "O", "O", "Zn", "Zn", "Zn", "Zn", "Zn", "O", "Zn", "O", "Zn", "O", "Zn", "O", "Zn", "O", "Zn", "O", "Zn", "O", "Zn", "O", "Zn", "O", "Zn", "O", "Zn", "O", "Zn", "O", "Zn", "O", "Zn", "O", "Zn", "O", "Zn", "O", "Zn", "O", "Zn", "O", "Zn", "O", "Zn", "O", "Zn", "O", "Zn", "O", "Zn", "O", "Zn", "O", "Zn", "O", "Zn", "O", "Zn", "O", "Zn", "O", "Zn", "O", "Zn", "O", "Zn", "O", "Zn", "O", "Zn", "Zn", "Zn", "Zn", "O", "O", "O", "O", "Zn", "O", "Zn", "O", "Zn", "O", "O", "Zn", "Zn", "O", "Zn", "O", "Zn", "Zn", "O", "O", "Zn", "O", "O", "O", "Zn", "O", "Zn", "Zn", "Ga", "Ga", "Ga", "Ga", "Au", "Ga", "Au", "Au", "Au", "Au", "Au", "Ga", "Ga", "Ga", "Ga", "Ga", "Ga", "Au", "Au", "Au", "Au", "Au", "Au", "Ga", "Ga", "Ga", "Ga", "Ga", "Ga", "Au", "Au", "Au", "Au", "Au", "Au", "Ga", "Ga", "Ga", "Ga", "Ga", "Ga", "Au", "Au", "Au", "Au", "Au", "Au", "Ga", "Ga", "Ga"], "cartesian_positions_angstrom": [[5.692, 7.574, -14.495], [5.026, 4.602, -14.491], [5.18, 0.669, -14.254], [0.077, 2.735, -13.68], [2.648, 4.209, -13.345], [0.566, 9.471, -13.318], [0.298, 5.723, -12.745], [3.994, 6.537, -12.725], [3.241, 0.276, -12.47], [4.477, 2.671, -12.209], [4.877, 8.762, -12.063], [1.834, 7.718, -12.027], [1.691, 2.236, -11.901], [1.61, 5.206, -10.48], [4.903, 5.268, -10.469], [1.607, 10.397, -10.353], [4.794, 3.211, -10.371], [1.689, 8.388, -10.214], [1.59, 3.186, -10.245], [4.934, 8.545, -10.146], [4.737, 0.112, -10.135], [3.249, 5.771, -9.438], [6.462, 0.615, -9.396], [0.004, 5.785, -9.376], [6.408, 2.604, -9.337], [0.051, 7.756, -9.287], [3.321, 7.747, -9.281], [3.134, 0.648, -9.206], [3.216, 2.625, -9.252], [3.241, 5.232, -7.501], [-0.002, 5.197, -7.478], [0.0, 10.435, -7.473], [6.455, 3.213, -7.498], [0.024, 8.456, -7.471], [3.259, 8.428, -7.457], [3.234, 3.254, -7.439], [3.213, 10.404, -7.368], [1.619, 5.836, -6.567], [4.861, 5.843, -6.565], [4.864, 0.616, -6.544], [1.586, 0.629, -6.521], [1.6, 2.608, -6.524], [4.888, 7.822, -6.513], [1.63, 7.814, -6.514], [4.851, 2.597, -6.51], [4.862, 0.003, -4.65], [4.86, 8.476, -4.673], [4.857, 5.234, -4.666], [4.859, 3.252, -4.673], [1.614, 0.0, -4.641], [1.621, 8.472, -4.674], [1.62, 5.232, -4.665], [1.617, 3.251, -4.679], [3.239, 7.846, -3.74], [3.239, 5.866, -3.74], [3.239, 2.62, -3.74], [3.239, 0.64, -3.74], [6.478, 7.846, -3.74], [6.478, 5.866, -3.74], [6.478, 2.62, -3.74], [6.478, 0.64, -3.74], [6.478, 0.008, -1.87], [6.478, 8.479, -1.87], [6.478, 5.233, -1.87], [6.478, 3.253, -1.87], [3.239, 0.008, -1.87], [3.239, 8.479, -1.87], [3.239, 5.233, -1.87], [3.239, 3.253, -1.87], [4.858, 7.846, -0.935], [4.858, 5.866, -0.935], [4.858, 2.62, -0.935], [4.858, 0.64, -0.935], [1.619, 7.846, -0.935], [1.619, 5.866, -0.935], [1.619, 2.62, -0.935], [1.619, 0.64, -0.935], [1.619, 0.008, 0.935], [1.619, 8.479, 0.935], [1.619, 5.233, 0.935], [1.619, 3.253, 0.935], [4.858, 0.008, 0.935], [4.858, 8.479, 0.935], [4.858, 5.233, 0.935], [4.858, 3.253, 0.935], [6.478, 7.846, 1.87], [6.478, 5.866, 1.87], [6.478, 2.62, 1.87], [6.478, 0.64, 1.87], [3.239, 7.846, 1.87], [3.239, 5.866, 1.87], [3.239, 2.62, 1.87], [3.239, 0.64, 1.87], [3.239, 0.008, 3.74], [3.239, 8.479, 3.74], [3.239, 5.233, 3.74], [3.239, 3.253, 3.74], [6.478, 0.008, 3.74], [6.478, 8.479, 3.74], [6.478, 5.233, 3.74], [6.478, 3.253, 3.74], [1.624, 7.839, 4.642], [1.617, 5.86, 4.685], [1.618, 2.618, 4.651], [1.621, 0.638, 4.68], [4.854, 7.846, 4.656], [4.858, 5.866, 4.679], [4.86, 2.618, 4.653], [4.856, 0.636, 4.678], [4.853, 10.438, 6.517], [4.847, 5.217, 6.518], [1.624, 10.447, 6.525], [1.612, 5.216, 6.531], [1.64, 8.468, 6.527], [1.627, 3.239, 6.538], [4.864, 3.238, 6.542], [4.844, 8.456, 6.555], [0.018, 7.797, 7.384], [6.471, 0.646, 7.445], [3.243, 2.582, 7.431], [3.233, 5.862, 7.473], [0.01, 2.628, 7.463], [6.462, 5.82, 7.5], [3.245, 0.597, 7.506], [3.224, 7.841, 7.488], [6.464, 10.464, 9.26], [0.082, 8.487, 9.229], [3.249, 5.172, 9.28], [3.252, 3.199, 9.306], [6.418, 5.168, 9.343], [3.25, 10.44, 9.35], [0.028, 3.192, 9.378], [3.215, 8.454, 9.422], [4.947, 7.958, 10.133], [1.606, 5.81, 10.238], [1.599, 0.611, 10.263], [4.806, 5.92, 10.275], [4.823, 2.63, 10.34], [4.878, 0.581, 10.368], [1.654, 2.636, 10.403], [1.589, 7.835, 10.433], [1.431, 10.227, 11.966], [1.781, 5.044, 11.965], [4.706, 6.322, 12.172], [5.099, 0.141, 12.255], [6.358, 8.283, 12.473], [5.395, 3.474, 12.592], [2.853, 2.947, 12.75], [2.59, 6.945, 13.456], [0.401, 1.642, 13.594], [3.047, 0.166, 13.753], [0.061, 5.468, 13.775], [4.474, 8.588, 14.397], [4.433, 2.069, 14.769], [4.105, 5.077, 14.739], [1.141, 0.101, 15.576], [1.219, 3.565, 15.348], [1.054, 7.167, 15.51], [3.632, 0.168, 16.602], [3.519, 3.604, 16.771], [3.538, 7.087, 16.496], [6.093, 1.929, 16.765], [6.039, 5.296, 16.708], [5.962, 8.863, 16.55], [1.992, 1.79, 17.848], [1.951, 5.434, 17.8], [2.009, 8.859, 17.712], [5.165, 0.067, 18.657], [5.317, 3.638, 18.722], [5.151, 7.13, 18.552], [2.737, 0.001, 19.852], [2.781, 3.62, 19.664], [2.748, 7.237, 19.775], [0.318, 1.75, 19.845], [0.324, 5.507, 19.836], [0.286, 8.8, 19.733], [4.298, 1.819, 20.836], [4.275, 5.473, 20.819], [4.42, 8.798, 21.022], [1.068, 0.026, 21.899], [1.096, 3.609, 21.636], [1.189, 7.198, 21.91], [3.562, 0.186, 22.925], [3.499, 3.689, 22.682], [3.514, 6.982, 23.173], [5.945, 1.931, 22.819], [6.003, 5.319, 22.749], [5.982, 8.809, 23.083], [1.945, 1.924, 23.905], [1.816, 5.247, 24.149], [2.382, 8.901, 24.402]]}, "structure_relaxed_in_r2scan": {"lattice_angstrom": [[6.478, 0.0, 0.0], [0.0, 10.451, 0.0], [-0.125, -0.805, 39.318]], "species": ["Ga", "Ga", "Ga", "Au", "Au", "Au", "Au", "Au", "Au", "Ga", "Ga", "Ga", "Ga", "Zn", "Zn", "Zn", "O", "O", "O", "O", "Zn", "O", "O", "O", "Zn", "Zn", "Zn", "O", "Zn", "Zn", "Zn", "Zn", "O", "O", "O", "O", "Zn", "O", "O", "O", "O", "Zn", "Zn", "Zn", "Zn", "Zn", "O", "Zn", "O", "Zn", "O", "Zn", "O", "Zn", "O", "Zn", "O", "Zn", "O", "Zn", "O", "Zn", "O", "Zn", "O", "Zn", "O", "Zn", "O", "Zn", "O", "Zn", "O", "Zn", "O", "Zn", "O", "Zn", "O", "Zn", "O", "Zn", "O", "Zn", "O", "Zn", "O", "Zn", "O", "Zn", "O", "Zn", "O", "Zn", "O", "Zn", "O", "Zn", "O", "Zn", "O", "Zn", "O", "Zn", "O", "Zn", "O", "Zn", "O", "Zn", "Zn", "Zn", "Zn", "O", "O", "O", "O", "Zn", "O", "Zn", "O", "Zn", "O", "O", "Zn", "Zn", "O", "Zn", "O", "Zn", "Zn", "O", "O", "Zn", "O", "O", "O", "Zn", "O", "Zn", "Zn", "Ga", "Ga", "Ga", "Ga", "Au", "Ga", "Au", "Au", "Au", "Au", "Au", "Ga", "Ga", "Ga", "Ga", "Ga", "Ga", "Au", "Au", "Au", "Au", "Au", "Au", "Ga", "Ga", "Ga", "Ga", "Ga", "Ga", "Au", "Au", "Au", "Au", "Au", "Au", "Ga", "Ga", "Ga", "Ga", "Ga", "Ga", "Au", "Au", "Au", "Au", "Au", "Au", "Ga", "Ga", "Ga"], "cartesian_positions_angstrom": [[5.56, 7.645, -14.51], [5.049, 4.619, -14.446], [5.174, 0.699, -14.284], [0.093, 2.726, -13.66], [2.614, 4.204, -13.341], [0.535, 9.466, -13.32], [0.267, 5.697, -12.637], [3.963, 6.533, -12.722], [3.234, 0.273, -12.463], [4.479, 2.707, -12.23], [4.88, 8.754, -12.077], [1.838, 7.752, -12.047], [1.708, 2.233, -11.888], [1.612, 5.214, -10.461], [4.941, 5.3, -10.506], [1.609, 10.43, -10.368], [4.799, 3.238, -10.371], [1.696, 8.427, -10.211], [1.602, 3.204, -10.228], [4.936, 8.552, -10.14], [4.734, 0.116, -10.176], [3.265, 5.78, -9.452], [6.451, 0.634, -9.401], [0.015, 5.804, -9.343], [6.408, 2.625, -9.36], [0.06, 7.772, -9.309], [3.325, 7.758, -9.306], [3.146, 0.664, -9.204], [3.236, 2.638, -9.267], [3.249, 5.241, -7.534], [0.0, 5.199, -7.485], [-0.0, 10.445, -7.506], [6.455, 3.214, -7.489], [0.027, 8.466, -7.461], [3.259, 8.427, -7.451], [3.238, 3.263, -7.431], [3.215, 10.404, -7.395], [1.629, 5.836, -6.558], [4.86, 5.847, -6.553], [4.865, 0.616, -6.537], [1.587, 0.628, -6.52], [1.604, 2.608, -6.54], [4.892, 7.826, -6.528], [1.63, 7.814, -6.527], [4.852, 2.596, -6.52], [4.863, 0.002, -4.666], [4.86, 8.474, -4.665], [4.856, 5.233, -4.68], [4.859, 3.251, -4.664], [1.614, -0.0, -4.66], [1.621, 8.471, -4.666], [1.622, 5.23, -4.68], [1.616, 3.249, -4.672], [3.239, 7.846, -3.74], [3.239, 5.866, -3.74], [3.239, 2.62, -3.74], [3.239, 0.64, -3.74], [6.478, 7.846, -3.74], [6.478, 5.866, -3.74], [6.478, 2.62, -3.74], [6.478, 0.64, -3.74], [6.478, 0.008, -1.87], [6.478, 8.479, -1.87], [6.478, 5.233, -1.87], [6.478, 3.253, -1.87], [3.239, 0.008, -1.87], [3.239, 8.479, -1.87], [3.239, 5.233, -1.87], [3.239, 3.253, -1.87], [4.858, 7.846, -0.935], [4.858, 5.866, -0.935], [4.858, 2.62, -0.935], [4.858, 0.64, -0.935], [1.619, 7.846, -0.935], [1.619, 5.866, -0.935], [1.619, 2.62, -0.935], [1.619, 0.64, -0.935], [1.619, 0.008, 0.935], [1.619, 8.479, 0.935], [1.619, 5.233, 0.935], [1.619, 3.253, 0.935], [4.858, 0.008, 0.935], [4.858, 8.479, 0.935], [4.858, 5.233, 0.935], [4.858, 3.253, 0.935], [6.478, 7.846, 1.87], [6.478, 5.866, 1.87], [6.478, 2.62, 1.87], [6.478, 0.64, 1.87], [3.239, 7.846, 1.87], [3.239, 5.866, 1.87], [3.239, 2.62, 1.87], [3.239, 0.64, 1.87], [3.239, 0.008, 3.74], [3.239, 8.479, 3.74], [3.239, 5.233, 3.74], [3.239, 3.253, 3.74], [6.478, 0.008, 3.74], [6.478, 8.479, 3.74], [6.478, 5.233, 3.74], [6.478, 3.253, 3.74], [1.625, 7.839, 4.659], [1.618, 5.859, 4.676], [1.618, 2.617, 4.666], [1.621, 0.636, 4.673], [4.853, 7.844, 4.67], [4.858, 5.864, 4.67], [4.86, 2.618, 4.669], [4.856, 0.636, 4.669], [4.858, 10.438, 6.527], [4.85, 5.22, 6.53], [1.628, 10.446, 6.538], [1.62, 5.218, 6.543], [1.647, 8.468, 6.524], [1.632, 3.241, 6.533], [4.868, 3.241, 6.538], [4.847, 8.459, 6.546], [0.02, 7.798, 7.403], [6.476, 0.656, 7.436], [3.247, 2.588, 7.454], [3.238, 5.868, 7.469], [0.014, 2.637, 7.486], [6.468, 5.822, 7.488], [3.25, 0.603, 7.498], [3.232, 7.848, 7.518], [6.471, 10.474, 9.27], [0.083, 8.502, 9.216], [3.262, 5.192, 9.305], [3.263, 3.216, 9.306], [6.428, 5.19, 9.365], [3.264, 10.454, 9.37], [0.038, 3.21, 9.377], [3.239, 8.466, 9.426], [4.97, 7.984, 10.199], [1.615, 5.85, 10.231], [1.609, 0.634, 10.249], [4.824, 5.942, 10.271], [4.838, 2.65, 10.361], [4.889, 0.596, 10.357], [1.653, 2.65, 10.408], [1.599, 7.865, 10.426], [1.444, 10.215, 11.954], [1.816, 5.073, 11.976], [4.701, 6.314, 12.204], [5.112, 0.141, 12.265], [6.407, 8.243, 12.474], [5.394, 3.453, 12.618], [2.849, 2.928, 12.698], [2.624, 6.893, 13.536], [0.428, 1.608, 13.537], [3.062, 0.159, 13.742], [0.088, 5.411, 13.775], [4.515, 8.605, 14.41], [4.406, 2.081, 14.77], [4.104, 5.048, 14.762], [1.168, 0.145, 15.595], [1.178, 3.548, 15.387], [1.014, 7.152, 15.521], [3.591, 0.144, 16.617], [3.464, 3.598, 16.785], [3.523, 7.122, 16.492], [6.041, 1.898, 16.752], [5.995, 5.309, 16.709], [5.965, 8.898, 16.578], [1.95, 1.798, 17.851], [1.941, 5.463, 17.815], [1.976, 8.837, 17.743], [5.163, 0.088, 18.661], [5.276, 3.629, 18.691], [5.126, 7.119, 18.561], [2.725, 0.056, 19.785], [2.785, 3.628, 19.681], [2.74, 7.181, 19.787], [0.297, 1.81, 19.864], [0.28, 5.455, 19.847], [0.272, 8.81, 19.748], [4.297, 1.81, 20.849], [4.3, 5.436, 20.865], [4.387, 8.814, 21.03], [1.099, 0.04, 21.844], [1.086, 3.612, 21.668], [1.146, 7.177, 21.862], [3.55, 0.191, 22.914], [3.504, 3.67, 22.697], [3.503, 7.044, 23.018], [5.946, 1.89, 22.825], [6.03, 5.33, 22.841], [6.039, 8.828, 23.059], [1.901, 1.928, 23.885], [1.871, 5.312, 24.193], [2.272, 8.888, 24.313]]}}, {"contact_face": "(001)", "contact_strains_percent": [4.0, -2.8], "area_angstrom2": 67.7, "formula": "Au29Ga30O63Zn63", "electron_barrier_eV": -0.14, "hole_barrier_eV": 2.64, "interface_energy_J_per_m2": 0.79, "rough_electron_barriers_at_the_semiconductors_upper_and_lower_faces_from_the_field_in_its_middle_eV": [-0.19, -0.09], "k_mesh": [4, 2, 1], "largest_force_eV_per_angstrom": 0.07, "relaxation_settled": true, "thickest_mixed_layer_angstrom": 1.9, "contact_atoms": 59, "contact_atoms_over_3.6_angstrom_from_the_semiconductors": 37, "structure_from_the_learned_potential": {"lattice_angstrom": [[3.239, 5.226, 0.0], [-9.716, 5.226, 0.0], [-2.55, -0.427, 38.172]], "species": ["Ga", "Ga", "Ga", "Au", "Ga", "Ga", "Au", "Au", "Au", "Au", "Ga", "Ga", "Ga", "Ga", "Zn", "Zn", "O", "Zn", "O", "O", "Zn", "O", "O", "O", "Zn", "Zn", "O", "Zn", "O", "Zn", "Zn", "O", "Zn", "O", "Zn", "O", "O", "Zn", "O", "O", "O", "O", "Zn", "Zn", "Zn", "Zn", "Zn", "O", "Zn", "O", "Zn", "O", "Zn", "O", "Zn", "O", "Zn", "O", "Zn", "O", "Zn", "O", "Zn", "O", "Zn", "O", "Zn", "O", "Zn", "O", "Zn", "O", "Zn", "O", "Zn", "O", "Zn", "O", "Zn", "O", "Zn", "O", "Zn", "O", "Zn", "O", "Zn", "O", "Zn", "O", "Zn", "O", "Zn", "O", "Zn", "O", "Zn", "O", "Zn", "O", "Zn", "O", "Zn", "O", "Zn", "O", "Zn", "O", "Zn", "O", "Zn", "Zn", "Zn", "Zn", "O", "O", "O", "O", "O", "Zn", "Zn", "O", "O", "O", "Zn", "Zn", "Zn", "Zn", "O", "Zn", "Zn", "O", "O", "O", "O", "O", "Zn", "O", "Ga", "Ga", "Zn", "Au", "Ga", "Zn", "Au", "Au", "Au", "Au", "Au", "Ga", "Ga", "Ga", "Ga", "Ga", "Ga", "Au", "Au", "Au", "Au", "Au", "Au", "Ga", "Ga", "Ga", "Ga", "Ga", "Ga", "Au", "Au", "Au", "Au", "Au", "Au", "Ga", "Ga", "Ga", "Ga", "Ga", "Ga", "Au", "Au", "Au", "Au", "Au", "Au"], "cartesian_positions_angstrom": [[-4.642, 3.085, -15.285], [-2.396, 1.22, -15.082], [1.277, -0.167, -14.701], [-6.571, 3.272, -13.63], [-4.195, 6.128, -13.741], [0.646, 3.89, -14.006], [-2.447, 4.466, -13.048], [-0.08, 5.958, -12.665], [-6.457, 5.933, -12.52], [0.108, 0.403, -12.413], [-4.5, 2.959, -12.218], [-5.387, 8.35, -12.154], [-8.125, 7.858, -12.048], [-1.467, 2.419, -11.972], [-1.585, 5.183, -10.511], [-4.92, 5.31, -10.381], [1.587, 3.217, -10.21], [1.626, 5.239, -10.321], [-4.817, 3.288, -10.34], [-4.912, 8.475, -10.265], [-8.101, 5.27, -10.23], [-1.583, 3.145, -10.18], [-3.222, 5.835, -9.515], [-0.024, 5.793, -9.358], [-3.221, 7.815, -9.433], [-3.262, 2.546, -9.307], [-6.482, 5.851, -9.286], [-6.488, 7.827, -9.242], [-0.014, 0.585, -9.244], [0.004, 2.557, -9.191], [-3.228, 5.236, -7.571], [-3.25, 3.249, -7.498], [-0.01, 5.216, -7.457], [-3.238, 8.421, -7.56], [-6.471, 5.173, -7.42], [0.008, 3.239, -7.391], [-6.477, 8.449, -7.417], [-6.491, 10.424, -7.368], [-4.829, 5.826, -6.574], [-1.645, 5.854, -6.577], [1.593, 5.867, -6.525], [-8.081, 5.83, -6.517], [-1.651, 2.622, -6.509], [-1.628, 7.836, -6.547], [-4.826, 7.806, -6.536], [-8.09, 7.806, -6.477], [-1.623, 5.245, -4.677], [-1.623, 3.263, -4.666], [1.614, 5.234, -4.646], [1.622, 3.258, -4.652], [-4.851, 5.231, -4.669], [-4.862, 3.246, -4.696], [-8.095, 5.211, -4.632], [-4.853, 8.459, -4.69], [-3.239, 2.62, -3.74], [0.0, 5.866, -3.74], [0.0, 2.62, -3.74], [0.0, 0.64, -3.74], [-3.239, 7.846, -3.74], [-3.239, 5.866, -3.74], [-6.478, 7.846, -3.74], [-6.478, 5.866, -3.74], [0.0, 5.233, -1.87], [0.0, 3.253, -1.87], [0.0, 0.008, -1.87], [-6.478, 8.479, -1.87], [-3.239, 5.233, -1.87], [-3.239, 3.253, -1.87], [-6.478, 5.233, -1.87], [-3.239, 8.479, -1.87], [-1.619, 2.62, -0.935], [1.619, 5.866, -0.935], [1.619, 2.62, -0.935], [-8.097, 5.866, -0.935], [-4.858, 2.62, -0.935], [-1.619, 5.866, -0.935], [-4.858, 7.846, -0.935], [-4.858, 5.866, -0.935], [1.619, 5.233, 0.935], [1.619, 3.253, 0.935], [-8.097, 5.233, 0.935], [-4.858, 8.479, 0.935], [-1.619, 5.233, 0.935], [-1.619, 3.253, 0.935], [-4.858, 5.233, 0.935], [-4.858, 3.253, 0.935], [0.0, 2.62, 1.87], [0.0, 0.64, 1.87], [-6.478, 7.846, 1.87], [-6.478, 5.866, 1.87], [-3.239, 2.62, 1.87], [0.0, 5.866, 1.87], [-3.239, 7.846, 1.87], [-3.239, 5.866, 1.87], [0.0, 0.008, 3.74], [-6.478, 8.479, 3.74], [-6.478, 5.233, 3.74], [-3.239, 8.479, 3.74], [0.0, 5.233, 3.74], [0.0, 3.253, 3.74], [-3.239, 5.233, 3.74], [-3.239, 3.253, 3.74], [1.623, 2.626, 4.661], [-8.096, 5.871, 4.668], [-4.86, 7.847, 4.663], [-4.858, 5.866, 4.679], [-1.618, 2.603, 4.635], [1.617, 5.853, 4.685], [-4.861, 2.623, 4.654], [-1.619, 5.869, 4.666], [-1.617, 5.198, 6.496], [-8.086, 5.231, 6.514], [-4.871, 5.224, 6.527], [1.616, 5.224, 6.545], [-1.613, 3.221, 6.529], [-4.87, 3.241, 6.549], [1.642, 3.243, 6.557], [-4.864, 8.473, 6.558], [-3.228, 5.85, 7.436], [-3.238, 2.563, 7.392], [0.014, 2.594, 7.41], [0.014, 0.625, 7.446], [-0.029, 5.816, 7.476], [-6.477, 5.874, 7.472], [-3.253, 7.832, 7.458], [-6.466, 7.852, 7.496], [-3.11, 5.225, 9.257], [-6.522, 5.209, 9.307], [-3.203, 3.194, 9.287], [-0.027, 0.11, 9.34], [-0.088, 5.355, 9.393], [0.049, 3.25, 9.328], [-3.286, 8.45, 9.362], [-6.505, 8.533, 9.431], [-1.639, 0.903, 10.032], [-4.826, 5.816, 10.122], [-1.642, 7.715, 10.192], [-8.098, 6.108, 10.143], [-1.613, 2.74, 10.293], [1.619, 2.813, 10.343], [-4.845, 7.854, 10.487], [-1.734, 5.422, 11.387], [-4.61, 5.073, 11.877], [-7.992, 6.047, 12.157], [-4.184, 2.672, 12.716], [-6.835, 3.845, 12.725], [-1.39, 3.027, 12.8], [1.435, 3.397, 12.763], [-5.666, 7.106, 13.016], [-3.007, 6.475, 13.478], [0.634, 5.816, 13.046], [-6.055, 9.618, 13.687], [0.121, 1.69, 14.455], [-6.316, 5.399, 14.934], [-2.866, 3.436, 14.963], [0.02, 4.283, 15.243], [-3.706, 5.707, 15.854], [-7.059, 7.826, 15.477], [-1.757, 1.514, 16.331], [-5.511, 3.02, 15.408], [-8.722, 5.186, 16.241], [1.753, 4.268, 17.207], [-1.157, 6.145, 16.566], [-4.648, 7.987, 16.709], [-0.968, 3.372, 17.872], [-4.878, 4.281, 17.705], [-7.43, 6.797, 17.906], [-0.191, 0.615, 18.859], [-3.466, 2.289, 18.663], [-7.239, 4.322, 18.839], [1.053, 3.211, 19.517], [-2.513, 5.26, 18.669], [-5.095, 6.707, 18.981], [0.7, 5.693, 20.138], [-2.495, 7.689, 19.891], [-6.065, 8.893, 20.31], [-0.084, 1.492, 21.329], [-2.586, 3.602, 20.787], [-6.234, 5.338, 21.138], [-0.281, 4.014, 22.02], [-3.668, 5.902, 21.343], [-7.426, 7.573, 22.107], [-2.482, 1.558, 22.559], [-4.775, 3.385, 22.303], [-8.464, 4.906, 22.563]]}, "structure_relaxed_in_r2scan": {"lattice_angstrom": [[3.239, 5.226, 0.0], [-9.716, 5.226, 0.0], [-2.607, -0.446, 38.195]], "species": ["Ga", "Ga", "Ga", "Au", "Ga", "Ga", "Au", "Au", "Au", "Au", "Ga", "Ga", "Ga", "Ga", "Zn", "Zn", "O", "Zn", "O", "O", "Zn", "O", "O", "O", "Zn", "Zn", "O", "Zn", "O", "Zn", "Zn", "O", "Zn", "O", "Zn", "O", "O", "Zn", "O", "O", "O", "O", "Zn", "Zn", "Zn", "Zn", "Zn", "O", "Zn", "O", "Zn", "O", "Zn", "O", "Zn", "O", "Zn", "O", "Zn", "O", "Zn", "O", "Zn", "O", "Zn", "O", "Zn", "O", "Zn", "O", "Zn", "O", "Zn", "O", "Zn", "O", "Zn", "O", "Zn", "O", "Zn", "O", "Zn", "O", "Zn", "O", "Zn", "O", "Zn", "O", "Zn", "O", "Zn", "O", "Zn", "O", "Zn", "O", "Zn", "O", "Zn", "O", "Zn", "O", "Zn", "O", "Zn", "O", "Zn", "O", "Zn", "Zn", "Zn", "Zn", "O", "O", "O", "O", "O", "Zn", "Zn", "O", "O", "O", "Zn", "Zn", "Zn", "Zn", "O", "Zn", "Zn", "O", "O", "O", "O", "O", "Zn", "O", "Ga", "Ga", "Zn", "Au", "Ga", "Zn", "Au", "Au", "Au", "Au", "Au", "Ga", "Ga", "Ga", "Ga", "Ga", "Ga", "Au", "Au", "Au", "Au", "Au", "Au", "Ga", "Ga", "Ga", "Ga", "Ga", "Ga", "Au", "Au", "Au", "Au", "Au", "Au", "Ga", "Ga", "Ga", "Ga", "Ga", "Ga", "Au", "Au", "Au", "Au", "Au", "Au"], "cartesian_positions_angstrom": [[-4.655, 3.082, -15.188], [-2.281, 1.272, -15.04], [1.248, -0.188, -14.703], [-6.616, 3.338, -13.576], [-4.212, 6.175, -13.734], [0.883, 3.992, -13.986], [-2.501, 4.46, -13.08], [-0.109, 5.968, -12.621], [-6.473, 5.945, -12.472], [0.122, 0.403, -12.393], [-4.571, 2.936, -12.193], [-5.448, 8.358, -12.154], [-8.154, 7.848, -12.029], [-1.419, 2.442, -12.017], [-1.58, 5.213, -10.521], [-4.928, 5.335, -10.398], [1.587, 3.256, -10.202], [1.633, 5.27, -10.333], [-4.828, 3.318, -10.319], [-4.925, 8.508, -10.267], [-8.093, 5.304, -10.244], [-1.582, 3.187, -10.215], [-3.224, 5.853, -9.521], [-0.018, 5.816, -9.356], [-3.24, 7.837, -9.455], [-3.252, 2.569, -9.342], [-6.481, 5.873, -9.266], [-6.49, 7.848, -9.25], [-0.01, 0.61, -9.236], [-0.004, 2.582, -9.214], [-3.228, 5.245, -7.601], [-3.246, 3.258, -7.506], [-0.007, 5.226, -7.481], [-3.244, 8.424, -7.551], [-6.473, 5.178, -7.434], [0.005, 3.25, -7.392], [-6.481, 8.46, -7.404], [-6.491, 10.434, -7.388], [-4.825, 5.827, -6.571], [-1.646, 5.858, -6.579], [1.591, 5.874, -6.52], [-8.082, 5.836, -6.507], [-1.652, 2.628, -6.522], [-1.624, 7.84, -6.566], [-4.831, 7.805, -6.545], [-8.097, 7.809, -6.488], [-1.624, 5.247, -4.694], [-1.624, 3.264, -4.661], [1.614, 5.233, -4.66], [1.621, 3.258, -4.645], [-4.849, 5.229, -4.683], [-4.862, 3.244, -4.693], [-8.095, 5.21, -4.643], [-4.854, 8.458, -4.682], [-3.239, 2.62, -3.74], [0.0, 5.866, -3.74], [0.0, 2.62, -3.74], [0.0, 0.64, -3.74], [-3.239, 7.846, -3.74], [-3.239, 5.866, -3.74], [-6.478, 7.846, -3.74], [-6.478, 5.866, -3.74], [0.0, 5.233, -1.87], [0.0, 3.253, -1.87], [0.0, 0.008, -1.87], [-6.478, 8.479, -1.87], [-3.239, 5.233, -1.87], [-3.239, 3.253, -1.87], [-6.478, 5.233, -1.87], [-3.239, 8.479, -1.87], [-1.619, 2.62, -0.935], [1.619, 5.866, -0.935], [1.619, 2.62, -0.935], [-8.097, 5.866, -0.935], [-4.858, 2.62, -0.935], [-1.619, 5.866, -0.935], [-4.858, 7.846, -0.935], [-4.858, 5.866, -0.935], [1.619, 5.233, 0.935], [1.619, 3.253, 0.935], [-8.097, 5.233, 0.935], [-4.858, 8.479, 0.935], [-1.619, 5.233, 0.935], [-1.619, 3.253, 0.935], [-4.858, 5.233, 0.935], [-4.858, 3.253, 0.935], [0.0, 2.62, 1.87], [0.0, 0.64, 1.87], [-6.478, 7.846, 1.87], [-6.478, 5.866, 1.87], [-3.239, 2.62, 1.87], [0.0, 5.866, 1.87], [-3.239, 7.846, 1.87], [-3.239, 5.866, 1.87], [0.0, 0.008, 3.74], [-6.478, 8.479, 3.74], [-6.478, 5.233, 3.74], [-3.239, 8.479, 3.74], [0.0, 5.233, 3.74], [0.0, 3.253, 3.74], [-3.239, 5.233, 3.74], [-3.239, 3.253, 3.74], [1.625, 2.623, 4.674], [-8.094, 5.868, 4.662], [-4.861, 7.848, 4.676], [-4.858, 5.868, 4.668], [-1.617, 2.601, 4.65], [1.618, 5.852, 4.675], [-4.862, 2.622, 4.664], [-1.619, 5.87, 4.652], [-1.613, 5.196, 6.494], [-8.068, 5.234, 6.527], [-4.866, 5.233, 6.532], [1.631, 5.224, 6.553], [-1.606, 3.221, 6.527], [-4.868, 3.254, 6.536], [1.656, 3.243, 6.551], [-4.859, 8.477, 6.553], [-3.219, 5.865, 7.417], [-3.241, 2.567, 7.401], [0.028, 2.592, 7.429], [0.03, 0.625, 7.432], [-0.024, 5.824, 7.443], [-6.464, 5.88, 7.48], [-3.246, 7.847, 7.476], [-6.455, 7.861, 7.528], [-3.131, 5.241, 9.245], [-6.498, 5.223, 9.344], [-3.233, 3.221, 9.269], [-0.0, 0.119, 9.358], [-0.05, 5.378, 9.378], [0.093, 3.291, 9.303], [-3.268, 8.462, 9.358], [-6.48, 8.547, 9.436], [-1.62, 0.97, 9.942], [-4.797, 5.837, 10.15], [-1.644, 7.708, 10.232], [-8.078, 6.122, 10.149], [-1.611, 2.802, 10.254], [1.642, 2.83, 10.365], [-4.808, 7.862, 10.51], [-1.699, 5.346, 11.347], [-4.608, 4.991, 11.904], [-8.007, 6.076, 12.198], [-4.19, 2.543, 12.748], [-6.868, 3.843, 12.698], [-1.42, 2.957, 12.762], [1.385, 3.404, 12.771], [-5.629, 7.108, 13.02], [-3.028, 6.429, 13.456], [0.774, 5.823, 13.381], [-6.13, 9.638, 13.685], [0.16, 1.68, 14.462], [-6.356, 5.384, 14.884], [-2.861, 3.492, 14.945], [-0.11, 4.204, 15.311], [-3.75, 5.731, 15.856], [-7.071, 7.809, 15.454], [-1.826, 1.487, 16.317], [-5.509, 3.019, 15.366], [-8.694, 5.183, 16.26], [1.785, 4.259, 17.184], [-1.21, 6.148, 16.626], [-4.673, 7.981, 16.735], [-1.028, 3.344, 17.865], [-4.89, 4.324, 17.725], [-7.446, 6.824, 17.931], [-0.215, 0.62, 18.877], [-3.514, 2.306, 18.672], [-7.273, 4.356, 18.817], [1.0, 3.248, 19.51], [-2.502, 5.268, 18.735], [-5.1, 6.745, 19.036], [0.696, 5.738, 20.186], [-2.588, 7.713, 19.89], [-6.096, 8.919, 20.331], [-0.091, 1.507, 21.31], [-2.667, 3.583, 20.815], [-6.268, 5.316, 21.124], [-0.315, 4.042, 21.969], [-3.655, 5.904, 21.422], [-7.396, 7.532, 22.099], [-2.449, 1.623, 22.634], [-4.868, 3.373, 22.306], [-8.554, 4.894, 22.627]]}}, {"contact_face": "(100)", "contact_strains_percent": [3.4, -4.6], "area_angstrom2": 67.7, "formula": "Au24Ga26O64Zn64", "electron_barrier_eV": -0.06, "hole_barrier_eV": 2.56, "interface_energy_J_per_m2": 0.69, "k_mesh": [4, 2, 1], "largest_force_eV_per_angstrom": 0.085, "relaxation_settled": true, "thickest_mixed_layer_angstrom": 0.0, "contact_atoms": 50, "contact_atoms_over_3.6_angstrom_from_the_semiconductors": 34, "structure_from_the_learned_potential": {"lattice_angstrom": [[3.239, 5.226, 0.0], [-9.716, 5.226, 0.0], [3.188, 0.908, 36.0]], "species": ["Ga", "Ga", "Ga", "Au", "Au", "Au", "Au", "Au", "Au", "Ga", "Ga", "Ga", "Ga", "Zn", "Zn", "O", "O", "Zn", "Zn", "O", "O", "O", "O", "O", "Zn", "Zn", "Zn", "O", "Zn", "Zn", "Zn", "O", "O", "Zn", "O", "Zn", "O", "O", "O", "O", "O", "Zn", "Zn", "Zn", "Zn", "Zn", "O", "Zn", "O", "Zn", "O", "Zn", "O", "Zn", "O", "Zn", "O", "Zn", "O", "Zn", "O", "Zn", "O", "Zn", "O", "Zn", "O", "Zn", "O", "Zn", "O", "Zn", "O", "Zn", "O", "Zn", "O", "Zn", "O", "Zn", "O", "Zn", "O", "Zn", "O", "Zn", "O", "Zn", "O", "Zn", "O", "Zn", "O", "Zn", "O", "Zn", "O", "Zn", "O", "Zn", "O", "Zn", "O", "Zn", "O", "Zn", "O", "Zn", "O", "Zn", "Zn", "Zn", "Zn", "O", "O", "O", "O", "O", "Zn", "Zn", "O", "O", "O", "Zn", "Zn", "Zn", "O", "Zn", "Zn", "Zn", "O", "O", "O", "O", "O", "Zn", "Zn", "O", "O", "Zn", "Zn", "Ga", "Ga", "Ga", "Ga", "Au", "Au", "Au", "Au", "Au", "Au", "Ga", "Ga", "Ga", "Ga", "Ga", "Ga", "Au", "Au", "Au", "Au", "Au", "Au", "Ga", "Ga", "Ga", "Ga", "Ga", "Ga", "Au", "Au", "Au", "Au", "Au", "Au", "Ga", "Ga", "Ga"], "cartesian_positions_angstrom": [[-1.048, 5.648, -14.717], [2.262, 4.41, -14.392], [-3.927, 7.344, -14.215], [-2.932, 2.486, -13.691], [-6.394, 7.415, -13.554], [-5.912, 4.621, -13.082], [-2.933, 5.392, -12.764], [0.324, 5.076, -12.57], [-0.048, 0.716, -12.396], [-4.968, 9.029, -12.231], [-1.735, 7.655, -12.16], [-1.242, 3.065, -12.014], [1.45, 2.745, -12.01], [-4.845, 5.142, -10.593], [-1.661, 5.271, -10.327], [-4.863, 3.067, -10.34], [-4.845, 8.583, -10.324], [1.621, 5.209, -10.237], [-8.156, 5.402, -10.175], [-1.603, 3.236, -10.146], [1.659, 3.17, -10.144], [-6.401, 5.823, -9.459], [-3.335, 5.801, -9.407], [-0.034, 5.807, -9.321], [-3.295, 7.784, -9.378], [-3.256, 2.555, -9.305], [-6.36, 7.797, -9.325], [-0.064, 0.63, -9.201], [-0.0, 2.602, -9.178], [-6.451, 5.206, -7.529], [-3.263, 5.206, -7.504], [-3.243, 8.447, -7.542], [-3.249, 3.222, -7.48], [-0.018, 5.225, -7.412], [-6.453, 8.423, -7.476], [-6.489, 10.393, -7.35], [0.01, 3.251, -7.374], [-8.059, 5.822, -6.562], [-4.865, 5.836, -6.564], [-1.662, 5.853, -6.559], [1.604, 5.855, -6.512], [-1.642, 7.834, -6.54], [-1.642, 2.609, -6.496], [-4.826, 7.815, -6.526], [-8.066, 7.801, -6.507], [-1.624, 5.241, -4.662], [-1.622, 3.262, -4.66], [1.616, 5.22, -4.633], [1.625, 3.244, -4.672], [-4.858, 5.231, -4.666], [-4.861, 3.248, -4.692], [-8.089, 5.227, -4.656], [-4.855, 8.472, -4.688], [-3.239, 2.62, -3.74], [0.0, 5.866, -3.74], [0.0, 2.62, -3.74], [0.0, 0.64, -3.74], [-3.239, 7.846, -3.74], [-3.239, 5.866, -3.74], [-6.478, 7.846, -3.74], [-6.478, 5.866, -3.74], [0.0, 5.233, -1.87], [0.0, 3.253, -1.87], [0.0, 0.008, -1.87], [-6.478, 8.479, -1.87], [-3.239, 5.233, -1.87], [-3.239, 3.253, -1.87], [-6.478, 5.233, -1.87], [-3.239, 8.479, -1.87], [-1.619, 2.62, -0.935], [1.619, 5.866, -0.935], [1.619, 2.62, -0.935], [-8.097, 5.866, -0.935], [-4.858, 2.62, -0.935], [-1.619, 5.866, -0.935], [-4.858, 7.846, -0.935], [-4.858, 5.866, -0.935], [1.619, 5.233, 0.935], [1.619, 3.253, 0.935], [-8.097, 5.233, 0.935], [-4.858, 8.479, 0.935], [-1.619, 5.233, 0.935], [-1.619, 3.253, 0.935], [-4.858, 5.233, 0.935], [-4.858, 3.253, 0.935], [0.0, 2.62, 1.87], [0.0, 0.64, 1.87], [-6.478, 7.846, 1.87], [-6.478, 5.866, 1.87], [-3.239, 2.62, 1.87], [0.0, 5.866, 1.87], [-3.239, 7.846, 1.87], [-3.239, 5.866, 1.87], [0.0, 0.008, 3.74], [-6.478, 8.479, 3.74], [-6.478, 5.233, 3.74], [-3.239, 8.479, 3.74], [0.0, 5.233, 3.74], [0.0, 3.253, 3.74], [-3.239, 5.233, 3.74], [-3.239, 3.253, 3.74], [1.614, 2.631, 4.663], [-8.1, 5.878, 4.659], [-4.862, 7.834, 4.632], [-4.852, 5.858, 4.672], [-1.619, 2.622, 4.668], [1.616, 5.864, 4.69], [-4.85, 2.617, 4.657], [-1.617, 5.862, 4.687], [-4.825, 5.195, 6.51], [-8.119, 5.227, 6.495], [-1.587, 5.211, 6.528], [1.597, 5.229, 6.539], [-4.87, 8.473, 6.509], [1.579, 3.248, 6.556], [-1.62, 3.231, 6.565], [-4.816, 3.217, 6.562], [-6.468, 5.872, 7.373], [-3.247, 7.79, 7.351], [-6.492, 7.846, 7.408], [-3.213, 5.819, 7.48], [-0.008, 0.619, 7.478], [-0.002, 5.845, 7.541], [-0.018, 2.602, 7.508], [-3.207, 2.605, 7.53], [-6.483, 5.226, 9.18], [-3.301, 8.479, 9.201], [-3.115, 5.206, 9.335], [-6.492, 10.404, 9.302], [-0.049, 5.181, 9.377], [-6.508, 8.43, 9.312], [-0.084, 3.198, 9.412], [-3.154, 3.231, 9.456], [-4.823, 5.802, 10.142], [-8.085, 5.855, 10.154], [-4.909, 2.797, 10.161], [-4.86, 7.841, 10.239], [-1.591, 5.985, 10.328], [1.621, 5.699, 10.334], [1.59, 2.667, 10.332], [-1.599, 2.547, 10.584], [-5.037, 5.365, 11.996], [-7.722, 5.675, 12.024], [1.508, 5.073, 12.153], [-1.68, 6.445, 12.24], [-3.294, 8.554, 12.368], [-6.215, 7.746, 12.558], [0.317, 2.832, 12.765], [-2.618, 2.043, 13.084], [-3.145, 4.84, 13.523], [-9.424, 5.164, 13.716], [-0.708, 4.709, 14.299], [-4.356, 7.013, 14.325], [-7.52, 8.312, 14.759], [-0.898, 1.632, 15.222], [-4.152, 3.21, 15.167], [-7.392, 5.06, 15.362], [0.315, 3.515, 16.5], [-2.791, 5.294, 16.371], [-6.019, 6.965, 16.433], [0.014, 6.332, 16.258], [-3.166, 8.135, 16.322], [-6.52, 9.943, 16.642], [-2.1, 3.141, 17.519], [-5.054, 4.855, 17.57], [-8.387, 6.694, 17.708], [1.264, 4.999, 18.438], [-2.059, 6.556, 18.445], [-5.031, 8.395, 18.381], [-0.182, 3.011, 19.426], [-3.239, 4.611, 19.799], [-6.424, 6.41, 19.512], [-3.003, 1.815, 19.559], [-5.983, 3.524, 19.562], [-9.298, 5.191, 19.666], [-0.943, 5.158, 20.873], [-4.214, 6.741, 20.767], [-7.429, 8.479, 20.68]]}, "structure_relaxed_in_r2scan": {"lattice_angstrom": [[3.239, 5.226, 0.0], [-9.716, 5.226, 0.0], [3.203, 0.884, 36.0]], "species": ["Ga", "Ga", "Ga", "Au", "Au", "Au", "Au", "Au", "Au", "Ga", "Ga", "Ga", "Ga", "Zn", "Zn", "O", "O", "Zn", "Zn", "O", "O", "O", "O", "O", "Zn", "Zn", "Zn", "O", "Zn", "Zn", "Zn", "O", "O", "Zn", "O", "Zn", "O", "O", "O", "O", "O", "Zn", "Zn", "Zn", "Zn", "Zn", "O", "Zn", "O", "Zn", "O", "Zn", "O", "Zn", "O", "Zn", "O", "Zn", "O", "Zn", "O", "Zn", "O", "Zn", "O", "Zn", "O", "Zn", "O", "Zn", "O", "Zn", "O", "Zn", "O", "Zn", "O", "Zn", "O", "Zn", "O", "Zn", "O", "Zn", "O", "Zn", "O", "Zn", "O", "Zn", "O", "Zn", "O", "Zn", "O", "Zn", "O", "Zn", "O", "Zn", "O", "Zn", "O", "Zn", "O", "Zn", "O", "Zn", "O", "Zn", "Zn", "Zn", "Zn", "O", "O", "O", "O", "O", "Zn", "Zn", "O", "O", "O", "Zn", "Zn", "Zn", "O", "Zn", "Zn", "Zn", "O", "O", "O", "O", "O", "Zn", "Zn", "O", "O", "Zn", "Zn", "Ga", "Ga", "Ga", "Ga", "Au", "Au", "Au", "Au", "Au", "Au", "Ga", "Ga", "Ga", "Ga", "Ga", "Ga", "Au", "Au", "Au", "Au", "Au", "Au", "Ga", "Ga", "Ga", "Ga", "Ga", "Ga", "Au", "Au", "Au", "Au", "Au", "Au", "Ga", "Ga", "Ga"], "cartesian_positions_angstrom": [[-0.996, 5.635, -14.752], [2.223, 4.397, -14.425], [-3.912, 7.38, -14.237], [-2.916, 2.475, -13.687], [-6.379, 7.46, -13.515], [-5.882, 4.687, -13.027], [-2.894, 5.405, -12.759], [0.363, 5.06, -12.58], [-0.052, 0.705, -12.38], [-4.924, 9.019, -12.213], [-1.758, 7.666, -12.194], [-1.246, 3.137, -12.036], [1.455, 2.722, -11.988], [-4.857, 5.155, -10.599], [-1.667, 5.302, -10.369], [-4.856, 3.071, -10.354], [-4.845, 8.614, -10.292], [1.618, 5.243, -10.252], [-8.183, 5.433, -10.207], [-1.603, 3.256, -10.154], [1.654, 3.205, -10.124], [-6.423, 5.841, -9.455], [-3.348, 5.809, -9.407], [-0.045, 5.819, -9.324], [-3.285, 7.794, -9.4], [-3.251, 2.569, -9.335], [-6.364, 7.815, -9.339], [-0.077, 0.653, -9.18], [-0.009, 2.624, -9.194], [-6.454, 5.212, -7.559], [-3.264, 5.21, -7.534], [-3.24, 8.453, -7.534], [-3.248, 3.226, -7.478], [-0.02, 5.235, -7.443], [-6.455, 8.426, -7.458], [-6.492, 10.397, -7.366], [0.006, 3.261, -7.363], [-8.059, 5.826, -6.552], [-4.868, 5.837, -6.56], [-1.666, 5.856, -6.554], [1.597, 5.86, -6.501], [-1.639, 7.837, -6.554], [-1.644, 2.612, -6.509], [-4.824, 7.816, -6.539], [-8.071, 7.803, -6.519], [-1.624, 5.24, -4.681], [-1.623, 3.261, -4.65], [1.614, 5.218, -4.647], [1.625, 3.241, -4.659], [-4.858, 5.23, -4.685], [-4.861, 3.246, -4.681], [-8.088, 5.225, -4.671], [-4.855, 8.47, -4.676], [-3.239, 2.62, -3.74], [0.0, 5.866, -3.74], [0.0, 2.62, -3.74], [0.0, 0.64, -3.74], [-3.239, 7.846, -3.74], [-3.239, 5.866, -3.74], [-6.478, 7.846, -3.74], [-6.478, 5.866, -3.74], [0.0, 5.233, -1.87], [0.0, 3.253, -1.87], [0.0, 0.008, -1.87], [-6.478, 8.479, -1.87], [-3.239, 5.233, -1.87], [-3.239, 3.253, -1.87], [-6.478, 5.233, -1.87], [-3.239, 8.479, -1.87], [-1.619, 2.62, -0.935], [1.619, 5.866, -0.935], [1.619, 2.62, -0.935], [-8.097, 5.866, -0.935], [-4.858, 2.62, -0.935], [-1.619, 5.866, -0.935], [-4.858, 7.846, -0.935], [-4.858, 5.866, -0.935], [1.619, 5.233, 0.935], [1.619, 3.253, 0.935], [-8.097, 5.233, 0.935], [-4.858, 8.479, 0.935], [-1.619, 5.233, 0.935], [-1.619, 3.253, 0.935], [-4.858, 5.233, 0.935], [-4.858, 3.253, 0.935], [0.0, 2.62, 1.87], [0.0, 0.64, 1.87], [-6.478, 7.846, 1.87], [-6.478, 5.866, 1.87], [-3.239, 2.62, 1.87], [0.0, 5.866, 1.87], [-3.239, 7.846, 1.87], [-3.239, 5.866, 1.87], [0.0, 0.008, 3.74], [-6.478, 8.479, 3.74], [-6.478, 5.233, 3.74], [-3.239, 8.479, 3.74], [0.0, 5.233, 3.74], [0.0, 3.253, 3.74], [-3.239, 5.233, 3.74], [-3.239, 3.253, 3.74], [1.615, 2.629, 4.679], [-8.099, 5.876, 4.649], [-4.863, 7.832, 4.647], [-4.853, 5.855, 4.661], [-1.62, 2.62, 4.686], [1.616, 5.863, 4.677], [-4.849, 2.615, 4.674], [-1.617, 5.86, 4.676], [-4.83, 5.198, 6.523], [-8.116, 5.231, 6.51], [-1.59, 5.216, 6.544], [1.598, 5.234, 6.551], [-4.877, 8.479, 6.497], [1.576, 3.254, 6.547], [-1.631, 3.237, 6.557], [-4.819, 3.222, 6.552], [-6.468, 5.883, 7.368], [-3.252, 7.796, 7.371], [-6.496, 7.858, 7.436], [-3.22, 5.824, 7.474], [-0.008, 0.625, 7.467], [-0.002, 5.86, 7.527], [-0.023, 2.608, 7.524], [-3.214, 2.618, 7.564], [-6.481, 5.258, 9.203], [-3.315, 8.511, 9.181], [-3.132, 5.231, 9.364], [-6.492, 10.422, 9.324], [-0.05, 5.2, 9.39], [-6.522, 8.448, 9.313], [-0.103, 3.219, 9.389], [-3.186, 3.255, 9.46], [-4.829, 5.851, 10.163], [-8.086, 5.882, 10.153], [-4.947, 2.84, 10.214], [-4.865, 7.886, 10.255], [-1.598, 6.02, 10.304], [1.619, 5.726, 10.331], [1.57, 2.706, 10.366], [-1.607, 2.566, 10.578], [-5.066, 5.375, 12.026], [-7.75, 5.733, 12.035], [1.467, 5.071, 12.16], [-1.631, 6.433, 12.232], [-3.29, 8.555, 12.372], [-6.231, 7.764, 12.547], [0.322, 2.845, 12.751], [-2.6, 2.098, 13.034], [-3.126, 4.888, 13.514], [-9.454, 5.168, 13.699], [-0.689, 4.725, 14.345], [-4.368, 7.02, 14.295], [-7.521, 8.305, 14.799], [-0.947, 1.657, 15.185], [-4.106, 3.198, 15.119], [-7.371, 5.04, 15.246], [0.314, 3.454, 16.552], [-2.85, 5.248, 16.388], [-5.987, 6.877, 16.387], [-0.014, 6.321, 16.299], [-3.13, 8.115, 16.266], [-6.467, 9.932, 16.599], [-2.091, 3.134, 17.578], [-5.057, 4.788, 17.66], [-8.301, 6.674, 17.698], [1.286, 5.001, 18.38], [-2.044, 6.595, 18.417], [-4.995, 8.338, 18.271], [-0.108, 3.012, 19.464], [-3.234, 4.603, 19.78], [-6.38, 6.429, 19.547], [-2.977, 1.773, 19.576], [-6.077, 3.518, 19.642], [-9.271, 5.149, 19.573], [-0.967, 5.16, 20.928], [-4.175, 6.735, 20.823], [-7.4, 8.497, 20.693]]}}, {"contact_face": "(001)", "contact_strains_percent": [4.6, -3.4], "area_angstrom2": 67.7, "formula": "Au24Ga26O64Zn64", "electron_barrier_eV": -0.08, "hole_barrier_eV": 2.58, "interface_energy_J_per_m2": 0.84, "k_mesh": [4, 4, 1], "largest_force_eV_per_angstrom": 0.042, "relaxation_settled": true, "thickest_mixed_layer_angstrom": 0.0, "contact_atoms": 50, "contact_atoms_over_3.6_angstrom_from_the_semiconductors": 32, "structure_from_the_learned_potential": {"lattice_angstrom": [[6.478, 0.0, 0.0], [0.0, 10.451, 0.0], [2.358, 2.692, 36.081]], "species": ["Ga", "Ga", "Ga", "Ga", "Ga", "Au", "Au", "Au", "Au", "Au", "Au", "Ga", "Ga", "Ga", "Ga", "Zn", "Zn", "Zn", "O", "O", "O", "Zn", "O", "O", "O", "O", "Zn", "Zn", "Zn", "Zn", "O", "Zn", "Zn", "O", "O", "Zn", "O", "O", "Zn", "O", "O", "O", "O", "Zn", "Zn", "Zn", "Zn", "Zn", "O", "Zn", "O", "Zn", "O", "Zn", "O", "Zn", "O", "Zn", "O", "Zn", "O", "Zn", "O", "Zn", "O", "Zn", "O", "Zn", "O", "Zn", "O", "Zn", "O", "Zn", "O", "Zn", "O", "Zn", "O", "Zn", "O", "Zn", "O", "Zn", "O", "Zn", "O", "Zn", "O", "Zn", "O", "Zn", "O", "Zn", "O", "Zn", "O", "Zn", "O", "Zn", "O", "Zn", "O", "Zn", "O", "Zn", "O", "Zn", "O", "Zn", "O", "Zn", "Zn", "Zn", "Zn", "O", "O", "O", "O", "O", "Zn", "O", "Zn", "Zn", "O", "Zn", "O", "Zn", "Zn", "Zn", "O", "Zn", "O", "O", "O", "O", "O", "Zn", "Zn", "Zn", "O", "O", "Zn", "Ga", "Ga", "Ga", "Ga", "Au", "Ga", "Au", "Au", "Au", "Au", "Au", "Ga", "Ga", "Ga", "Ga", "Ga", "Ga", "Au", "Au", "Au", "Au", "Au", "Au", "Ga", "Ga", "Ga", "Ga", "Ga", "Ga", "Au", "Au", "Au", "Au", "Au", "Au"], "cartesian_positions_angstrom": [[5.34, 8.607, -15.072], [4.538, 1.785, -15.133], [4.574, 5.392, -15.052], [1.246, 4.651, -13.979], [2.271, 10.205, -14.055], [3.085, 7.71, -13.849], [0.25, 2.213, -13.64], [3.389, 5.065, -12.735], [6.423, 10.05, -12.786], [3.966, 1.063, -12.674], [6.119, 5.885, -12.398], [2.165, 2.747, -12.119], [1.24, 7.896, -12.174], [5.101, 3.292, -12.041], [4.87, 8.117, -12.104], [4.869, 10.506, -10.415], [1.589, 10.409, -10.392], [1.561, 5.232, -10.422], [1.572, 8.403, -10.32], [1.715, 3.201, -10.291], [4.766, 8.455, -10.224], [4.818, 5.306, -10.181], [4.974, 3.277, -10.123], [3.207, 0.568, -9.399], [6.489, 0.588, -9.381], [3.146, 5.832, -9.346], [3.319, 2.544, -9.286], [0.122, 2.556, -9.283], [3.155, 7.804, -9.297], [6.426, 7.808, -9.294], [6.497, 5.835, -9.283], [3.235, 10.428, -7.484], [6.474, 10.439, -7.47], [3.26, 3.22, -7.468], [3.214, 8.449, -7.473], [3.211, 5.2, -7.445], [6.461, 8.46, -7.474], [0.042, 3.212, -7.456], [6.481, 5.189, -7.413], [1.621, 0.608, -6.558], [4.851, 0.616, -6.566], [4.842, 5.841, -6.553], [1.615, 5.85, -6.523], [4.839, 7.824, -6.524], [4.885, 2.596, -6.521], [1.598, 7.828, -6.512], [1.653, 2.584, -6.504], [4.857, 0.006, -4.664], [4.857, 8.476, -4.682], [4.856, 5.231, -4.656], [4.861, 3.25, -4.68], [1.62, 0.005, -4.658], [1.618, 8.478, -4.673], [1.62, 5.227, -4.642], [1.622, 3.248, -4.671], [3.239, 7.846, -3.74], [3.239, 5.866, -3.74], [3.239, 2.62, -3.74], [3.239, 0.64, -3.74], [6.478, 7.846, -3.74], [6.478, 5.866, -3.74], [6.478, 2.62, -3.74], [6.478, 0.64, -3.74], [6.478, 0.008, -1.87], [6.478, 8.479, -1.87], [6.478, 5.233, -1.87], [6.478, 3.253, -1.87], [3.239, 0.008, -1.87], [3.239, 8.479, -1.87], [3.239, 5.233, -1.87], [3.239, 3.253, -1.87], [4.858, 7.846, -0.935], [4.858, 5.866, -0.935], [4.858, 2.62, -0.935], [4.858, 0.64, -0.935], [1.619, 7.846, -0.935], [1.619, 5.866, -0.935], [1.619, 2.62, -0.935], [1.619, 0.64, -0.935], [1.619, 0.008, 0.935], [1.619, 8.479, 0.935], [1.619, 5.233, 0.935], [1.619, 3.253, 0.935], [4.858, 0.008, 0.935], [4.858, 8.479, 0.935], [4.858, 5.233, 0.935], [4.858, 3.253, 0.935], [6.478, 7.846, 1.87], [6.478, 5.866, 1.87], [6.478, 2.62, 1.87], [6.478, 0.64, 1.87], [3.239, 7.846, 1.87], [3.239, 5.866, 1.87], [3.239, 2.62, 1.87], [3.239, 0.64, 1.87], [3.239, 0.008, 3.74], [3.239, 8.479, 3.74], [3.239, 5.233, 3.74], [3.239, 3.253, 3.74], [6.478, 0.008, 3.74], [6.478, 8.479, 3.74], [6.478, 5.233, 3.74], [6.478, 3.253, 3.74], [1.621, 7.844, 4.657], [1.618, 5.864, 4.684], [1.618, 2.619, 4.652], [1.621, 0.639, 4.668], [4.858, 7.844, 4.661], [4.858, 5.862, 4.688], [4.858, 2.623, 4.658], [4.858, 0.642, 4.667], [4.867, 10.441, 6.506], [1.638, 10.442, 6.51], [1.608, 5.219, 6.532], [4.852, 5.221, 6.538], [1.64, 8.461, 6.545], [4.838, 3.243, 6.542], [1.602, 3.243, 6.532], [4.873, 8.458, 6.553], [0.013, 0.631, 7.434], [0.023, 7.816, 7.446], [3.254, 0.614, 7.463], [3.215, 2.596, 7.44], [3.252, 7.839, 7.481], [3.227, 5.857, 7.482], [6.463, 2.616, 7.448], [6.471, 5.838, 7.509], [0.028, 10.385, 9.237], [3.303, 10.392, 9.294], [3.195, 5.233, 9.311], [0.07, 8.406, 9.341], [6.46, 5.241, 9.362], [3.144, 3.253, 9.31], [6.442, 3.268, 9.319], [3.277, 8.414, 9.388], [1.662, 0.569, 10.188], [4.912, 0.684, 10.177], [4.929, 7.894, 10.372], [4.796, 2.733, 10.24], [1.566, 2.611, 10.335], [4.802, 5.858, 10.336], [1.613, 5.829, 10.385], [1.638, 7.882, 10.472], [1.476, 10.451, 12.014], [5.247, 0.674, 12.074], [1.7, 4.914, 12.093], [4.673, 5.296, 12.166], [6.035, 8.771, 12.611], [3.38, 8.452, 12.6], [0.977, 2.543, 12.838], [4.276, 2.922, 12.763], [0.043, 6.196, 13.568], [3.285, 0.352, 13.809], [2.961, 6.315, 13.929], [1.005, 8.247, 14.831], [0.874, 1.19, 14.972], [0.797, 4.15, 14.93], [5.24, 9.826, 15.249], [4.262, 2.616, 15.32], [4.962, 6.126, 15.646], [3.197, 8.266, 16.191], [2.806, 0.845, 16.632], [2.9, 4.587, 16.365], [6.011, 8.056, 17.071], [5.782, 1.151, 17.065], [5.798, 4.088, 17.093], [1.579, 9.564, 18.048], [1.583, 2.834, 17.838], [1.582, 6.466, 17.505], [4.045, 7.899, 18.751], [3.776, 0.98, 19.038], [4.003, 4.656, 18.916], [5.886, 9.892, 19.443], [5.978, 2.468, 19.618], [6.046, 6.216, 19.322], [2.948, 9.401, 20.564], [2.632, 2.96, 20.276], [2.369, 6.37, 20.009]]}, "structure_relaxed_in_r2scan": {"lattice_angstrom": [[6.478, 0.0, 0.0], [0.0, 10.451, 0.0], [2.501, 2.718, 36.005]], "species": ["Ga", "Ga", "Ga", "Ga", "Ga", "Au", "Au", "Au", "Au", "Au", "Au", "Ga", "Ga", "Ga", "Ga", "Zn", "Zn", "Zn", "O", "O", "O", "Zn", "O", "O", "O", "O", "Zn", "Zn", "Zn", "Zn", "O", "Zn", "Zn", "O", "O", "Zn", "O", "O", "Zn", "O", "O", "O", "O", "Zn", "Zn", "Zn", "Zn", "Zn", "O", "Zn", "O", "Zn", "O", "Zn", "O", "Zn", "O", "Zn", "O", "Zn", "O", "Zn", "O", "Zn", "O", "Zn", "O", "Zn", "O", "Zn", "O", "Zn", "O", "Zn", "O", "Zn", "O", "Zn", "O", "Zn", "O", "Zn", "O", "Zn", "O", "Zn", "O", "Zn", "O", "Zn", "O", "Zn", "O", "Zn", "O", "Zn", "O", "Zn", "O", "Zn", "O", "Zn", "O", "Zn", "O", "Zn", "O", "Zn", "O", "Zn", "O", "Zn", "Zn", "Zn", "Zn", "O", "O", "O", "O", "O", "Zn", "O", "Zn", "Zn", "O", "Zn", "O", "Zn", "Zn", "Zn", "O", "Zn", "O", "O", "O", "O", "O", "Zn", "Zn", "Zn", "O", "O", "Zn", "Ga", "Ga", "Ga", "Ga", "Au", "Ga", "Au", "Au", "Au", "Au", "Au", "Ga", "Ga", "Ga", "Ga", "Ga", "Ga", "Au", "Au", "Au", "Au", "Au", "Au", "Ga", "Ga", "Ga", "Ga", "Ga", "Ga", "Au", "Au", "Au", "Au", "Au", "Au"], "cartesian_positions_angstrom": [[5.313, 8.631, -15.007], [4.565, 1.77, -15.158], [4.525, 5.399, -15.047], [1.235, 4.613, -13.968], [2.209, 10.302, -14.004], [3.067, 7.789, -13.847], [0.201, 2.278, -13.629], [3.326, 5.172, -12.674], [6.464, 10.145, -12.641], [3.983, 1.08, -12.65], [6.118, 5.968, -12.423], [2.172, 2.782, -12.146], [1.253, 7.941, -12.154], [5.074, 3.398, -12.076], [4.883, 8.207, -12.144], [4.874, 10.508, -10.399], [1.592, 10.438, -10.423], [1.581, 5.263, -10.447], [1.596, 8.416, -10.292], [1.713, 3.225, -10.298], [4.774, 8.448, -10.236], [4.839, 5.347, -10.211], [4.974, 3.306, -10.147], [3.211, 0.586, -9.404], [6.492, 0.605, -9.363], [3.17, 5.837, -9.336], [3.323, 2.571, -9.328], [0.118, 2.575, -9.323], [3.171, 7.806, -9.299], [6.44, 7.822, -9.315], [6.514, 5.85, -9.286], [3.236, 10.439, -7.51], [6.481, 10.445, -7.485], [3.263, 3.216, -7.476], [3.221, 8.459, -7.458], [3.219, 5.197, -7.466], [6.464, 8.464, -7.47], [0.042, 3.214, -7.46], [6.491, 5.192, -7.442], [1.627, 0.611, -6.55], [4.853, 0.617, -6.562], [4.85, 5.84, -6.55], [1.623, 5.85, -6.519], [4.845, 7.822, -6.534], [4.887, 2.598, -6.539], [1.602, 7.828, -6.526], [1.653, 2.587, -6.522], [4.857, 0.006, -4.679], [4.858, 8.474, -4.676], [4.857, 5.229, -4.67], [4.86, 3.246, -4.677], [1.62, 0.003, -4.67], [1.617, 8.475, -4.668], [1.62, 5.224, -4.655], [1.623, 3.245, -4.669], [3.239, 7.846, -3.74], [3.239, 5.866, -3.74], [3.239, 2.62, -3.74], [3.239, 0.64, -3.74], [6.478, 7.846, -3.74], [6.478, 5.866, -3.74], [6.478, 2.62, -3.74], [6.478, 0.64, -3.74], [6.478, 0.008, -1.87], [6.478, 8.479, -1.87], [6.478, 5.233, -1.87], [6.478, 3.253, -1.87], [3.239, 0.008, -1.87], [3.239, 8.479, -1.87], [3.239, 5.233, -1.87], [3.239, 3.253, -1.87], [4.858, 7.846, -0.935], [4.858, 5.866, -0.935], [4.858, 2.62, -0.935], [4.858, 0.64, -0.935], [1.619, 7.846, -0.935], [1.619, 5.866, -0.935], [1.619, 2.62, -0.935], [1.619, 0.64, -0.935], [1.619, 0.008, 0.935], [1.619, 8.479, 0.935], [1.619, 5.233, 0.935], [1.619, 3.253, 0.935], [4.858, 0.008, 0.935], [4.858, 8.479, 0.935], [4.858, 5.233, 0.935], [4.858, 3.253, 0.935], [6.478, 7.846, 1.87], [6.478, 5.866, 1.87], [6.478, 2.62, 1.87], [6.478, 0.64, 1.87], [3.239, 7.846, 1.87], [3.239, 5.866, 1.87], [3.239, 2.62, 1.87], [3.239, 0.64, 1.87], [3.239, 0.008, 3.74], [3.239, 8.479, 3.74], [3.239, 5.233, 3.74], [3.239, 3.253, 3.74], [6.478, 0.008, 3.74], [6.478, 8.479, 3.74], [6.478, 5.233, 3.74], [6.478, 3.253, 3.74], [1.62, 7.844, 4.671], [1.616, 5.863, 4.672], [1.618, 2.614, 4.664], [1.621, 0.634, 4.675], [4.859, 7.844, 4.675], [4.859, 5.861, 4.678], [4.858, 2.619, 4.672], [4.859, 0.637, 4.674], [4.869, 10.446, 6.539], [1.632, 10.447, 6.543], [1.598, 5.219, 6.535], [4.855, 5.222, 6.545], [1.629, 8.468, 6.539], [4.84, 3.241, 6.544], [1.596, 3.24, 6.53], [4.877, 8.466, 6.547], [0.011, 0.629, 7.477], [0.02, 7.83, 7.484], [3.252, 0.616, 7.488], [3.212, 2.594, 7.454], [3.248, 7.849, 7.483], [3.222, 5.864, 7.451], [6.463, 2.615, 7.48], [6.469, 5.847, 7.504], [0.02, 10.41, 9.32], [3.297, 10.419, 9.357], [3.184, 5.244, 9.292], [0.061, 8.425, 9.36], [6.451, 5.257, 9.381], [3.138, 3.259, 9.306], [6.436, 3.274, 9.336], [3.274, 8.443, 9.35], [1.661, 0.611, 10.263], [4.906, 0.706, 10.253], [4.906, 7.894, 10.382], [4.791, 2.733, 10.254], [1.576, 2.632, 10.36], [4.78, 5.861, 10.292], [1.612, 5.852, 10.358], [1.651, 7.904, 10.486], [1.463, 10.354, 12.077], [5.252, 0.712, 12.192], [1.696, 4.922, 12.073], [4.653, 5.228, 12.139], [5.983, 8.762, 12.61], [3.38, 8.381, 12.533], [0.778, 2.591, 12.808], [3.986, 2.89, 12.708], [-0.025, 6.148, 13.516], [3.263, 0.166, 13.908], [2.888, 6.304, 13.936], [1.06, 8.169, 14.728], [0.953, 1.167, 14.911], [0.766, 4.141, 14.922], [5.363, 9.821, 15.238], [4.378, 2.656, 15.252], [4.922, 6.157, 15.608], [3.223, 8.346, 16.131], [2.864, 0.972, 16.641], [2.889, 4.53, 16.327], [6.09, 8.028, 17.013], [5.829, 1.195, 17.008], [5.8, 4.139, 17.119], [1.623, 9.595, 17.973], [1.552, 2.838, 17.895], [1.619, 6.45, 17.442], [4.099, 8.036, 18.648], [3.83, 1.008, 19.04], [3.97, 4.692, 18.851], [5.943, 9.893, 19.355], [6.038, 2.419, 19.664], [6.087, 6.203, 19.26], [3.08, 9.478, 20.642], [2.734, 3.006, 20.322], [2.471, 6.495, 19.902]]}}], "notes_on_the_results": {"notes": ["at electron barriers under 0.37 eV the Fermi level is inside r²SCAN's own conduction band, whose electrons may hold the barrier up", "in 1 of its 4 cells the two crystals have mixed, so the interface isn't abrupt: the barrier there is that of the mixed layer found, and not of the contact's own crystal and face, and the interface energy includes the heat of that reaction, as far as this thin cell and short search let it go", "the search could add or remove atoms at the chemical potentials given, as if from a reservoir, and the interface energy includes what that gained; had the two crystals been their only source, with pure elements left over, the same cells would give 0.82 J/m², or less if those elements reacted in turn"]}, "run_times": ["structure search with the learned potential PET-MAD, 4 runs (178 to 191 atoms): 939 to 1,115 s each on 16 vCPUs (AMD EPYC).", "r²SCAN relaxation in our DFT code, 4 runs (178 to 191 atoms): 154 to 366 s each on 16 vCPUs (AMD EPYC).", "r²SCAN single point in our DFT code (191 atoms): 425 s on 60 vCPUs (Intel Xeon).", "r²SCAN single point in our DFT code, 3 runs (178 to 185 atoms): 154 to 274 s each on 16 vCPUs (AMD EPYC)."]}